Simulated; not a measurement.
{"formula": "TlBiZn2Cl8", "space_group": "R-3", "property": "band gap", "method": {"name": "HSE06, without phonons or spin–orbit coupling, but for the values that name the coupling", "program": "dft", "known_error": "In our tests on ten halides of Tl or Pb, HSE06 without spin–orbit coupling missed the measured gap by 0.3 eV on average, either way."}, "notes": ["HSE06's band edges were sought on its k-mesh, at points where the ground state's bands lie at or near their edges, and where its own levels pointed to a narrower gap. So a place that symmetry doesn't fix is usually taken from those bands, and is only rough.", "The change that spin–orbit coupling makes to the gap is from HSE06 made self-consistent with it.", "In our tests on five halides of Tl or Pb, HSE06's gap with the coupling was 0.4 to 1.0 eV narrower than the measured one.", "Coordinates of k are in the reciprocal axes of the conventional cell."], "values": {"band_gap_eV": 4.44, "gap_type": "indirect", "valence_top_at": "near k = (0.65, −0.33, 0.52)", "conduction_bottom_at": "zone-boundary point k = (0, 0.5, 1)", "least_direct_gap_eV": 4.47, "least_direct_gap_at": "zone-boundary point k = (0, 0.5, 1)", "band_gap_with_spin_orbit_eV": 3.44, "least_direct_gap_with_spin_orbit_eV": 3.5}, "structure": {"cell": {"a": 6.32, "c": 27.235}, "sites": [["Tl", "3a", 0, 0, 0], ["Bi", "3b", 0, 0, 0.5], ["Zn", "6c", 0, 0, 0.2555], ["Cl", "6c", 0, 0, 0.3356], ["Cl", "18f", 0.0092, 0.3174, 0.8912]], "relaxed_in": "r²SCAN+rVV10", "starting_structure": "a calculated one from the Alexandria database"}, "ground_state": {"method": "r²SCAN+rVV10", "program": "dft", "energy_above_hull_meV_per_atom": 37, "band_gap_eV": 3.68, "band_gap_with_spin_orbit_eV": 2.72, "magnetic_order": "none"}, "run_times": {"this_property": ["HSE06 single point with band energies, 2 runs (12 atoms): 12 s (16 k-points, bands at 1 k-point) and 17 s (25 k-points, bands at 5 k-points) on 16 vCPUs (Intel Xeon).", "HSE06+SOC single point with band energies (12 atoms, 16 k-points, bands at 1 k-point): 76 s on 16 vCPUs (Intel Xeon).", "Together these used 28 vCPU-minutes."]}}